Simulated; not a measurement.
{"formula": "La2GeO4(CO3)", "space_group": "P-1", "property": "shifts of the vibrations at Γ with pressure", "method": {"name": "harmonic modes at Γ, from force constants by perturbation theory in r²SCAN, in cells with 2% less and more volume, with the shape and atoms relaxed", "program": "The DFT code, with our own scripts for the modes and their slopes", "known_error": "In our tests on 14 insulators without moments, half of 62 measured slopes, all under 10 cm⁻¹ per GPa, were met within 0.4, and nine in ten within 1.1."}, "notes": ["A Grüneisen parameter is −d ln ν/d ln V, and a slope is that times the frequency over the bulk modulus, both at zero pressure and 0 K.", "In our tests, two codes' Grüneisen parameters differed by up to 0.15 for lines above 170 cm⁻¹, and mostly by up to 0.4 for those from 90 to 150, and none under 90 was compared. For a line near 90 cm⁻¹ that pressure softens fast, they were −5.9 and −4.4.", "Polar modes are taken at their transverse frequencies.", "The cell's angles change too, so the axes' changes needn't add up to the volume's.", "The remaining notes are on the crystal's structure and ground state.", "The gap in r²SCAN is typically 20 to 30% too narrow, by our tests."], "structure": {"cell": {"a": 6.822, "b": 6.882, "c": 7.107, "alpha": 94.92, "beta": 117.62, "gamma": 90.9}, "sites": [["La", "2i", 0.2105, 0.3665, 0.2922], ["La", "2i", 0.2482, 0.1002, 0.7917], ["Ge", "2i", 0.255, 0.8537, 0.273], ["C", "2i", 0.3225, 0.5961, 0.7697], ["O", "2i", 0.0046, 0.719, 0.0929], ["O", "2i", 0.1589, 0.0323, 0.4018], ["O", "2i", 0.1871, 0.7268, 0.7593], ["O", "2i", 0.2394, 0.4258, 0.665], ["O", "2i", 0.3815, 0.9802, 0.1516], ["O", "2i", 0.4113, 0.6836, 0.4388], ["O", "2i", 0.468, 0.3691, 0.1211]], "relaxed_in": "r²SCAN", "starting_structure": "a guess, made by putting other elements into another crystal's structure, and relaxing or resizing it with learned potentials"}, "values": {"highest_mode_slope_cm-1_per_GPa": 6.9, "highest_mode_gruneisen_parameter": 0.46, "least_gruneisen_parameter_of_modes_from_50_cm-1": null, "modes": [{"frequency_cm-1": 62, "symmetry": "Au", "allowed_in": "infrared", "gruneisen_parameter": 3.7, "slope_cm-1_per_GPa": 2.4, "kinetic_energy_and_motion": "La 68%, O 26%"}, {"frequency_cm-1": 65, "symmetry": "Ag", "allowed_in": "Raman", "gruneisen_parameter": 6.1, "slope_cm-1_per_GPa": 4.1, "kinetic_energy_and_motion": "La 80%"}, {"frequency_cm-1": 86, "symmetry": "Ag", "allowed_in": "Raman", "gruneisen_parameter": 1.7, "slope_cm-1_per_GPa": 1.6, "kinetic_energy_and_motion": "La 83%"}, {"frequency_cm-1": 96, "symmetry": "Ag", "allowed_in": "Raman", "gruneisen_parameter": 1.6, "slope_cm-1_per_GPa": 1.6, "kinetic_energy_and_motion": "La 76%, O 20%"}, {"frequency_cm-1": 109, "symmetry": "Au", "allowed_in": "infrared", "gruneisen_parameter": 1.4, "slope_cm-1_per_GPa": 1.6, "kinetic_energy_and_motion": "La 83%"}, {"frequency_cm-1": 113, "symmetry": "Ag", "allowed_in": "Raman", "gruneisen_parameter": -1.5, "slope_cm-1_per_GPa": -1.8, "kinetic_energy_and_motion": "O 39%, La 37%, Ge 22%"}, {"frequency_cm-1": 117, "symmetry": "Ag", "allowed_in": "Raman", "gruneisen_parameter": 0.4, "slope_cm-1_per_GPa": 0.4, "kinetic_energy_and_motion": "La 44%, O 38%, Ge 16%"}, {"frequency_cm-1": 122, "symmetry": "Au", "allowed_in": "infrared", "gruneisen_parameter": 0.7, "slope_cm-1_per_GPa": 0.8, "kinetic_energy_and_motion": "La 57%, O 31%"}, {"frequency_cm-1": 126, "symmetry": "Ag", "allowed_in": "Raman", "gruneisen_parameter": 0.3, "slope_cm-1_per_GPa": 0.4, "kinetic_energy_and_motion": "La 48%, Ge 31%, O 21%"}, {"frequency_cm-1": 140, "symmetry": "Au", "allowed_in": "infrared", "gruneisen_parameter": 0.7, "slope_cm-1_per_GPa": 1.1, "kinetic_energy_and_motion": "O 50%, La 36%"}, {"frequency_cm-1": 145, "symmetry": "Ag", "allowed_in": "Raman", "gruneisen_parameter": 0.9, "slope_cm-1_per_GPa": 1.4, "kinetic_energy_and_motion": "La 58%, O 29%"}, {"frequency_cm-1": 157, "symmetry": "Au", "allowed_in": "infrared", "gruneisen_parameter": null, "slope_cm-1_per_GPa": null, "kinetic_energy_and_motion": "O 54%, La 26%, Ge 16%"}, {"frequency_cm-1": 163, "symmetry": "Au", "allowed_in": "infrared", "gruneisen_parameter": 0.0, "slope_cm-1_per_GPa": 0.0, "kinetic_energy_and_motion": "O 54%, La 30%, Ge 16%"}, {"frequency_cm-1": 163, "symmetry": "Ag", "allowed_in": "Raman", "gruneisen_parameter": 1.6, "slope_cm-1_per_GPa": 2.7, "kinetic_energy_and_motion": "O 70%, La 19%"}, {"frequency_cm-1": 173, "symmetry": "Ag", "allowed_in": "Raman", "gruneisen_parameter": 1.81, "slope_cm-1_per_GPa": 3.3, "kinetic_energy_and_motion": "O 55%, Ge 32%"}, {"frequency_cm-1": 178, "symmetry": "Au", "allowed_in": "infrared", "gruneisen_parameter": 0.81, "slope_cm-1_per_GPa": 1.5, "kinetic_energy_and_motion": "O 57%, La 22%, Ge 16%"}, {"frequency_cm-1": 178, "symmetry": "Ag", "allowed_in": "Raman", "gruneisen_parameter": 1.09, "slope_cm-1_per_GPa": 2.0, "kinetic_energy_and_motion": "O 46%, La 42%"}, {"frequency_cm-1": 189, "symmetry": "Au", "allowed_in": "infrared", "gruneisen_parameter": 1.72, "slope_cm-1_per_GPa": 3.4, "kinetic_energy_and_motion": "O 81%; stretches La–O"}, {"frequency_cm-1": 198, "symmetry": "Ag", "allowed_in": "Raman", "gruneisen_parameter": 2.19, "slope_cm-1_per_GPa": 4.5, "kinetic_energy_and_motion": "O 60%, La 28%; stretches La–O"}, {"frequency_cm-1": 200, "symmetry": "Au", "allowed_in": "infrared", "gruneisen_parameter": 1.73, "slope_cm-1_per_GPa": 3.6, "kinetic_energy_and_motion": "O 68%, Ge 19%"}, {"frequency_cm-1": 206, "symmetry": "Au", "allowed_in": "infrared", "gruneisen_parameter": 2.42, "slope_cm-1_per_GPa": 5.2, "kinetic_energy_and_motion": "O 71%, La 20%; stretches La–O"}, {"frequency_cm-1": 215, "symmetry": "Ag", "allowed_in": "Raman", "gruneisen_parameter": 1.49, "slope_cm-1_per_GPa": 3.3, "kinetic_energy_and_motion": "O 41%, La 31%, Ge 27%; stretches La–O"}, {"frequency_cm-1": 220, "symmetry": "Au", "allowed_in": "infrared", "gruneisen_parameter": 1.5, "slope_cm-1_per_GPa": 3.4, "kinetic_energy_and_motion": "O 49%, La 33%, Ge 17%; stretches La–O"}, {"frequency_cm-1": 221, "symmetry": "Ag", "allowed_in": "Raman", "gruneisen_parameter": 1.39, "slope_cm-1_per_GPa": 3.2, "kinetic_energy_and_motion": "O 81%"}, {"frequency_cm-1": 234, "symmetry": "Ag", "allowed_in": "Raman", "gruneisen_parameter": 2.17, "slope_cm-1_per_GPa": 5.3, "kinetic_energy_and_motion": "O 69%; stretches La–O"}, {"frequency_cm-1": 244, "symmetry": "Au", "allowed_in": "infrared", "gruneisen_parameter": 1.07, "slope_cm-1_per_GPa": 2.7, "kinetic_energy_and_motion": "O 75%; turns GeO₄ groups"}, {"frequency_cm-1": 246, "symmetry": "Ag", "allowed_in": "Raman", "gruneisen_parameter": 1.8, "slope_cm-1_per_GPa": 4.6, "kinetic_energy_and_motion": "O 86%; stretches La–O"}, {"frequency_cm-1": 249, "symmetry": "Au", "allowed_in": "infrared", "gruneisen_parameter": 1.45, "slope_cm-1_per_GPa": 3.8, "kinetic_energy_and_motion": "O 86%; stretches La–O"}, {"frequency_cm-1": 250, "symmetry": "Ag", "allowed_in": "Raman", "gruneisen_parameter": 0.85, "slope_cm-1_per_GPa": 2.2, "kinetic_energy_and_motion": "O 93%; turns GeO₄ groups"}, {"frequency_cm-1": 271, "symmetry": "Au", "allowed_in": "infrared", "gruneisen_parameter": 1.24, "slope_cm-1_per_GPa": 3.5, "kinetic_energy_and_motion": "O 94%"}, {"frequency_cm-1": 288, "symmetry": "Ag", "allowed_in": "Raman", "gruneisen_parameter": 1.94, "slope_cm-1_per_GPa": 5.8, "kinetic_energy_and_motion": "O 86%; stretches La–O"}, {"frequency_cm-1": 298, "symmetry": "Au", "allowed_in": "infrared", "gruneisen_parameter": 1.76, "slope_cm-1_per_GPa": 5.5, "kinetic_energy_and_motion": "O 96%; turns CO₃ groups"}, {"frequency_cm-1": 303, "symmetry": "Ag", "allowed_in": "Raman", "gruneisen_parameter": 1.65, "slope_cm-1_per_GPa": 5.2, "kinetic_energy_and_motion": "O 94%; stretches La–O"}, {"frequency_cm-1": 318, "symmetry": "Ag", "allowed_in": "Raman", "gruneisen_parameter": 0.54, "slope_cm-1_per_GPa": 1.8, "kinetic_energy_and_motion": "O 98%; bends GeO₄ groups"}, {"frequency_cm-1": 330, "symmetry": "Au", "allowed_in": "infrared", "gruneisen_parameter": 0.27, "slope_cm-1_per_GPa": 0.9, "kinetic_energy_and_motion": "O 81%, Ge 17%; bends GeO₄ groups"}, {"frequency_cm-1": 337, "symmetry": "Ag", "allowed_in": "Raman", "gruneisen_parameter": 1.14, "slope_cm-1_per_GPa": 4.0, "kinetic_energy_and_motion": "O 92%; bends GeO₄ groups"}, {"frequency_cm-1": 353, "symmetry": "Au", "allowed_in": "infrared", "gruneisen_parameter": 0.44, "slope_cm-1_per_GPa": 1.6, "kinetic_energy_and_motion": "O 72%, Ge 24%; bends GeO₄ groups"}, {"frequency_cm-1": 378, "symmetry": "Au", "allowed_in": "infrared", "gruneisen_parameter": 0.39, "slope_cm-1_per_GPa": 1.5, "kinetic_energy_and_motion": "O 78%, Ge 19%; bends GeO₄ groups"}, {"frequency_cm-1": 391, "symmetry": "Ag", "allowed_in": "Raman", "gruneisen_parameter": 0.56, "slope_cm-1_per_GPa": 2.3, "kinetic_energy_and_motion": "O 78%, Ge 20%; bends GeO₄ groups"}, {"frequency_cm-1": 414, "symmetry": "Ag", "allowed_in": "Raman", "gruneisen_parameter": 0.21, "slope_cm-1_per_GPa": 0.9, "kinetic_energy_and_motion": "O 91%; bends GeO₄ groups"}, {"frequency_cm-1": 421, "symmetry": "Au", "allowed_in": "infrared", "gruneisen_parameter": 0.79, "slope_cm-1_per_GPa": 3.5, "kinetic_energy_and_motion": "O 97%; bends GeO₄ groups"}, {"frequency_cm-1": 425, "symmetry": "Au", "allowed_in": "infrared", "gruneisen_parameter": 0.4, "slope_cm-1_per_GPa": 1.8, "kinetic_energy_and_motion": "O 93%; bends GeO₄ groups"}, {"frequency_cm-1": 427, "symmetry": "Ag", "allowed_in": "Raman", "gruneisen_parameter": 0.57, "slope_cm-1_per_GPa": 2.5, "kinetic_energy_and_motion": "O 80%, Ge 18%; bends GeO₄ groups"}, {"frequency_cm-1": 665, "symmetry": "Au", "allowed_in": "infrared", "gruneisen_parameter": 0.62, "slope_cm-1_per_GPa": 4.3, "kinetic_energy_and_motion": "O 86%; stretches Ge–O antisymmetrically"}, {"frequency_cm-1": 667, "symmetry": "Ag", "allowed_in": "Raman", "gruneisen_parameter": 0.61, "slope_cm-1_per_GPa": 4.3, "kinetic_energy_and_motion": "O 86%; stretches Ge–O antisymmetrically"}, {"frequency_cm-1": 680, "symmetry": "Au", "allowed_in": "infrared", "gruneisen_parameter": 0.27, "slope_cm-1_per_GPa": 1.9, "kinetic_energy_and_motion": "O 90%; bends CO₃ groups"}, {"frequency_cm-1": 682, "symmetry": "Ag", "allowed_in": "Raman", "gruneisen_parameter": 0.37, "slope_cm-1_per_GPa": 2.6, "kinetic_energy_and_motion": "O 90%; bends CO₃ groups"}, {"frequency_cm-1": 703, "symmetry": "Ag", "allowed_in": "Raman", "gruneisen_parameter": 0.37, "slope_cm-1_per_GPa": 2.7, "kinetic_energy_and_motion": "O 88%; stretches La–O"}, {"frequency_cm-1": 703, "symmetry": "Au", "allowed_in": "infrared", "gruneisen_parameter": 0.34, "slope_cm-1_per_GPa": 2.5, "kinetic_energy_and_motion": "O 84%; stretches Ge–O antisymmetrically"}, {"frequency_cm-1": 712, "symmetry": "Au", "allowed_in": "infrared", "gruneisen_parameter": 0.27, "slope_cm-1_per_GPa": 2.0, "kinetic_energy_and_motion": "O 90%; bends CO₃ groups"}, {"frequency_cm-1": 719, "symmetry": "Ag", "allowed_in": "Raman", "gruneisen_parameter": 0.41, "slope_cm-1_per_GPa": 3.0, "kinetic_energy_and_motion": "O 88%; stretches Ge–O antisymmetrically"}, {"frequency_cm-1": 739, "symmetry": "Au", "allowed_in": "infrared", "gruneisen_parameter": 0.85, "slope_cm-1_per_GPa": 6.6, "kinetic_energy_and_motion": "O 83%, Ge 16%; stretches Ge–O antisymmetrically"}, {"frequency_cm-1": 762, "symmetry": "Ag", "allowed_in": "Raman", "gruneisen_parameter": 0.7, "slope_cm-1_per_GPa": 5.6, "kinetic_energy_and_motion": "O 90%; stretches Ge–O"}, {"frequency_cm-1": 781, "symmetry": "Au", "allowed_in": "infrared", "gruneisen_parameter": 0.77, "slope_cm-1_per_GPa": 6.3, "kinetic_energy_and_motion": "O 97%; stretches Ge–O"}, {"frequency_cm-1": 799, "symmetry": "Ag", "allowed_in": "Raman", "gruneisen_parameter": 0.82, "slope_cm-1_per_GPa": 6.9, "kinetic_energy_and_motion": "O 90%; stretches Ge–O"}, {"frequency_cm-1": 839, "symmetry": "Au", "allowed_in": "infrared", "gruneisen_parameter": -0.13, "slope_cm-1_per_GPa": -1.1, "kinetic_energy_and_motion": "C 78%, O 22%; bends CO₃ groups"}, {"frequency_cm-1": 844, "symmetry": "Ag", "allowed_in": "Raman", "gruneisen_parameter": -0.1, "slope_cm-1_per_GPa": -0.9, "kinetic_energy_and_motion": "C 75%, O 24%; bends CO₃ groups"}, {"frequency_cm-1": 1094, "symmetry": "Au", "allowed_in": "infrared", "gruneisen_parameter": 0.32, "slope_cm-1_per_GPa": 3.6, "kinetic_energy_and_motion": "O 99%; stretches C–O symmetrically"}, {"frequency_cm-1": 1096, "symmetry": "Ag", "allowed_in": "Raman", "gruneisen_parameter": 0.31, "slope_cm-1_per_GPa": 3.5, "kinetic_energy_and_motion": "O 99%; stretches C–O symmetrically"}, {"frequency_cm-1": 1376, "symmetry": "Ag", "allowed_in": "Raman", "gruneisen_parameter": 0.34, "slope_cm-1_per_GPa": 4.9, "kinetic_energy_and_motion": "C 74%, O 26%; stretches C–O antisymmetrically"}, {"frequency_cm-1": 1406, "symmetry": "Au", "allowed_in": "infrared", "gruneisen_parameter": 0.22, "slope_cm-1_per_GPa": 3.2, "kinetic_energy_and_motion": "C 73%, O 26%; stretches C–O antisymmetrically"}, {"frequency_cm-1": 1457, "symmetry": "Au", "allowed_in": "infrared", "gruneisen_parameter": 0.47, "slope_cm-1_per_GPa": 7.1, "kinetic_energy_and_motion": "C 73%, O 27%; stretches C–O antisymmetrically"}, {"frequency_cm-1": 1462, "symmetry": "Ag", "allowed_in": "Raman", "gruneisen_parameter": 0.46, "slope_cm-1_per_GPa": 6.9, "kinetic_energy_and_motion": "C 74%, O 26%; stretches C–O antisymmetrically"}], "bulk_modulus_GPa": 96, "percent_change_of_axes_for_1_percent_of_volume": {"a": 0.35, "b": 0.32, "c": 0.28}}, "ground_state": {"method": "r²SCAN", "program": "dft", "energy_above_hull_meV_per_atom": 0, "magnetic_order": "none"}, "notes_on_the_results": {"notes": ["The line at 157 cm⁻¹ moves too unevenly on the two sides to have a single slope. Squeezing and stretching give Grüneisen parameters of 2.42 and 1.15. Any other figure for such a line is the mean of the two sides', and counts as no value.", "A separate calculation of its harmonic spectrum, by frozen waves, found no imaginary mode at its own wavevectors."]}, "run_times": {"this_property": ["r²SCAN relaxation in a fixed cell, 9 runs (22 atoms, 150 k-points): from 46 s (5 steps) to 84 s (6 steps) on 16 vCPUs (AMD EPYC), summing to 8.0 min.", "r²SCAN DFPT Γ-point phonons with their ground state, 3 runs (22 atoms, 36 k-points): 52 to 94 s each on 16 vCPUs (Intel Xeon), summing to 4.0 min.", "Together these used 3.2 vCPU-hours."]}}